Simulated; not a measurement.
{"formula": "CH5O3P", "space_group": "P2_1/c", "property": "relaxed structure and formation energy", "method": {"name": "r²SCAN+rVV10", "program": "dft", "known_error": "On molecular and organic crystals with hydrogen in our tests, none with a Hubbard U, it put 14 formation energies 0.1 eV per atom below their measured enthalpies, and made volumes 5% too small, on average. Its competing phases and elements may have used any of our builds. Put on one zero, their energies agreed within 0.13 meV per atom in nine of ten, but about one magnetic run in fifty ended in another state."}, "notes": ["The hull is built from a list of measured and predicted phases of these elements, in the same method. Most of those were relaxed by a learned potential and then loosely by DFT, which in a few left the potential's cell as it was.", "The formation energy leaves out zero-point energy, which matters with so much hydrogen.", "The cohesive energy is relative to free atoms, and not to free molecules.", "The groups are judged by their atoms' distances, and leave out bonds to metals.", "A label such as C1 counts that element's sites, in the structure's order.", "The formation energy is relative to graphite, H₂ molecules, black P (measured enthalpies usually start from red P or else from white P, which lies higher) and O₂ molecules.", "In a crystal of molecules, the gap in r²SCAN+rVV10 was typically 35 to 45% narrower than by G₀W₀ in our tests."], "caution": "Some of these results are doubtful; see the notes after them.", "values": {"formation_energy_eV_per_atom": -1.091, "energy_above_hull_meV_per_atom": 0, "cohesive_energy_eV_per_atom": 4.24, "band_gap_eV": 6.83, "gap_is_direct": true, "least_direct_gap_eV": 6.83, "density_g_per_cm3": 1.73, "volume_Å3_per_atom": 9.24, "magnetic_order": "none", "covalent_groups_of_non_metals_per_formula_unit": {"CH5O3P": 1}, "dimensions_of_bonding": 0, "is_polar": false, "nearest_neighbours_Å": {"H–O": 1.01, "C–H": 1.09, "P–O": 1.51}, "neighbours": {"C1 and C2": "3 H at 1.09 Å and 1 P at 1.77 Å", "H1, H2, H9 and H10": "1 O at 1.01 to 1.02 Å, facing 1 O at 1.53 to 1.58 Å (O–H···O 173 to 176°)", "H3, H4, H5, H6, H7 and H8": "1 C at 1.09 Å", "P1 and P2": "3 O at 1.51 to 1.56 Å and 1 C at 1.77 Å", "O1 and O6": "1 P at 1.51 Å", "O2, O3, O4 and O5": "1 H at 1.01 to 1.02 Å and 1 P at 1.56 Å"}, "lowest_mixture_of_other_formulas": [{"formula": "CH4", "space_group": "I-43m", "share_of_atoms": 0.5, "formation_energy_eV_per_atom": -0.258, "structure_is_from": "the Materials Project"}, {"formula": "HPO3", "space_group": "Pbcm", "share_of_atoms": 0.5, "formation_energy_eV_per_atom": -1.918, "structure_is_from": "our own calculations"}], "energy_above_that_mixture_meV_per_atom": -3}, "structure": {"cell": {"a": 14.275, "b": 5.397, "c": 10.218, "beta": 110.06}, "sites": [["C", "4e", 0.2019, 0.193, 0.4924], ["C", "4e", 0.2951, 0.7105, 0.2976], ["H", "4e", 0.0549, 0.5078, 0.1845], ["H", "4e", 0.0605, 0.6796, 0.5064], ["H", "4e", 0.1948, 0.0003, 0.4587], ["H", "4e", 0.2069, 0.2001, 0.6012], ["H", "4e", 0.2682, 0.276, 0.481], ["H", "4e", 0.2289, 0.8004, 0.2261], ["H", "4e", 0.2914, 0.7068, 0.4024], ["H", "4e", 0.3001, 0.5207, 0.2646], ["H", "4e", 0.4415, 0.1863, 0.45], ["H", "4e", 0.4451, 0.0176, 0.1327], ["P", "4e", 0.0935, 0.1407, 0.8952], ["P", "4e", 0.4046, 0.6281, 0.8045], ["O", "4e", 0.0002, 0.7606, 0.5973], ["O", "4e", 0.0966, 0.1287, 0.7442], ["O", "4e", 0.105, 0.631, 0.4515], ["O", "4e", 0.3968, 0.1443, 0.3515], ["O", "4e", 0.4005, 0.6142, 0.6501], ["O", "4e", 0.5029, 0.2552, 0.5999]], "relaxed_in": "r²SCAN+rVV10", "before_relaxation": {"source": "a measured one from the Crystallography Open Database", "space_group": "P2_1/c", "cell": {"a": 15.101, "b": 5.77, "c": 9.955, "beta": 108.26}, "sites": [["C", "4e", 0.1753, 0.1438, 0.4514], ["C", "4e", 0.3174, 0.6703, 0.2874], ["H", "4e", 0.0567, 0.545, 0.1934], ["H", "4e", 0.0749, 0.6363, 0.5309], ["H", "4e", 0.1589, 0.0086, 0.3889], ["H", "4e", 0.1788, 0.0982, 0.5478], ["H", "4e", 0.2359, 0.2045, 0.4512], ["H", "4e", 0.2591, 0.7385, 0.2267], ["H", "4e", 0.3115, 0.6373, 0.3809], ["H", "4e", 0.33, 0.526, 0.2449], ["H", "4e", 0.4288, 0.144, 0.4596], ["H", "4e", 0.4505, 0.0299, 0.1432], ["P", "4e", 0.0897, 0.1408, 0.8909], ["P", "4e", 0.4097, 0.6336, 0.8052], ["O", "4e", 0.0059, 0.7221, 0.6156], ["O", "4e", 0.097, 0.0755, 0.7444], ["O", "4e", 0.1185, 0.5724, 0.4887], ["O", "4e", 0.3868, 0.0935, 0.3707], ["O", "4e", 0.405, 0.581, 0.6506], ["O", "4e", 0.4977, 0.229, 0.608]]}}, "measured": ["Measured at 200 K: a = 15.101 Å, b = 5.770 Å, c = 9.955 Å and β = 108.26° (Reuter and Reichelt, Acta Crystallographica E, 2014; COD 2239402). The relaxed volume is 10.2% smaller. In the measured cell, the relaxed fractional coordinates put the farthest atom 0.82 Å from its measured place."], "notes_on_the_results": {"notes": ["DFT reaches this structure both by itself and after a learned potential has taken the relaxation's first steps. No distortion of lower symmetry was looked for, except any that an order of spins or orbitals brings, so the crystal may be unstable against one.", "The crystal's relaxation moved far from the starting structure.", "Its volume ends 10% smaller and its cell's b ends 6% shorter than in the measured structure from which it began. The calculation leaves out thermal and zero-point expansion.", "The strongest bonds, judged by their lengths, form separate CH₅PO₃ groups, and the shortest contact between those is H–O at 1.53 Å. Between atoms other than H it is O–O at 2.54 Å.", "No moments survive from a start with parallel spins.", "The band gap is direct, at Γ."]}, "run_times": {"relaxation_and_ground_state": ["The learned potential PET-MAD, first guess at the structure, which DFT may not use (80 atoms): 40 s on 4 vCPUs (AMD EPYC).", "r²SCAN+rVV10 single point, 2 runs (80 atoms, 12 k-points, spin-polarised): 12 to 23 s each on 16 vCPUs.", "r²SCAN+rVV10 relaxation, 5 runs (80 atoms): from 19 s (12 k-points, 2 steps) to 83 s (12 k-points, 15 steps) on 16 vCPUs (Intel Xeon), summing to 2.9 min.", "r²SCAN+rVV10 single point with band energies, 2 runs (80 atoms, 18 k-points): 17 s (bands at 5 k-points) and 32 s (bands at 42 k-points) on 16 vCPUs (Intel Xeon).", "Together these used 72 vCPU-minutes."]}}